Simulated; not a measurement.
{"formula": "Ba4SbSe2Br", "space_group": "I4/mmm", "property": "band gap", "method": {"name": "HSE06, without phonons or spin–orbit coupling, but for the values that name the coupling", "program": "dft", "known_error": "In our tests on 150 semiconductors to which it gave 1 to 4 eV, HSE06 missed the measured gap by 0.3 eV on average, and was up to about 1 eV too narrow in ionic ones."}, "notes": ["The change that spin–orbit coupling makes to the gap is from HSE06 made self-consistent with it.", "In our tests on 16 gaps under 4 eV, HSE06 with the coupling was 0.2 eV narrower than measured on average, and it can be 1 eV narrower in an ionic crystal.", "Coordinates of k are in the reciprocal axes of the conventional cell."], "values": {"band_gap_eV": 1.1, "gap_type": "indirect", "valence_top_at": "zone-boundary point k = (0, 0, 1)", "conduction_bottom_at": "Γ", "least_direct_gap_eV": 1.14, "least_direct_gap_at": "zone-boundary point k = (0, 0, 1)", "band_gap_with_spin_orbit_eV": 0.96, "least_direct_gap_with_spin_orbit_eV": 1.0}, "structure": {"cell": {"a": 6.749, "c": 13.541}, "sites": [["Ba", "4c", 0, 0.5, 0], ["Ba", "4e", 0, 0, 0.2461], ["Sb", "2a", 0, 0, 0], ["Se", "4d", 0, 0.5, 0.25], ["Br", "2b", 0, 0, 0.5]], "relaxed_in": "r²SCAN+rVV10", "starting_structure": "a calculated one from the Alexandria database"}, "ground_state": {"method": "r²SCAN+rVV10", "program": "dft", "energy_above_hull_meV_per_atom": 34, "band_gap_eV": 0.75, "band_gap_with_spin_orbit_eV": 0.62, "magnetic_order": "none"}, "run_times": {"this_property": ["HSE06 single point with band energies (8 atoms, 75 k-points, bands at 4 k-points): 32 s on 16 vCPUs (Intel Xeon).", "HSE06 single point (8 atoms, 16 k-points): 9 s on 16 vCPUs (Intel Xeon).", "HSE06+SOC single point (8 atoms, 16 k-points): 45 s on 16 vCPUs (Intel Xeon).", "Together these used 23 vCPU-minutes."]}}